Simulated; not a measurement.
{"subject": "A step of wet etching: the Cd–Te bond of Cd(OH)(H₂O)₂–TeH, attacked in water by water, with 3 further water molecules", "context": "The cluster is a free molecule that stands for one site of CdTe, with no lattice to hold it. A metal starts with at most four neighbours here, fewer than it has in many solids, and so may react far more easily than its film. Its levels include its uptake of water, which is taken to be fast, so they aren't like for like with a nonmetal's. It can take up only the case's own few waters, which it shares with any second metal, so it may still have too few. The etchant is met in rinses and every aqueous bath. Clusters and etchants are crossed systematically, so this needn't be a workable etch, and one step's rate isn't a film's etch rate.", "cluster_smiles": "[OH][Cd:1](<-[OH2])(<-[OH2])[TeH:2]", "etchant_smiles": "[OH2:3]", "numbered_atoms": "1 is the centre, 2 leaves it, and 3 or an atom like it attacks. Protons on N, O, S and halogens are free to move, so the names are of the starting forms.", "total_charge": 0, "method": {"search": "A learned potential (OrbMol-v2), with a correction for the solvent that we fitted to DFT, searched at random for the complexes, intermediates and saddles, with protons passing directly or by way of the other molecules. It kept only paths on which the named etchant breaks the named bond, though a water may bind the centre too, and which leave the cluster's other bonds whole. So an attack by another of the molecules, on another bond or on a capping group may be faster. Most of that search ran on a quicker network that we taught to copy the potential, which then refined the lowest. A second search tried more of the waters on each metal, and other ways of sharing them and their protons, at the minima and saddles of the likelier paths, and a third did so again at those that then seemed to decide the barrier. DFT converged those that seemed clearly lower, and ωB97M-V chose among them. B3LYP-D4 binds each of a metal's ligands about 10 kJ/mol more weakly than ωB97M-V. That, and its liking for H₃O⁺, were then allowed for in choosing those forms, the paths and the side wells. All structures are closed shells, so no path by way of radicals, or of the solid's own electrons and holes, was searched.", "structures_and_vibrations": "B3LYP-D4 in PySCF, in a C-PCM continuum of water with SMD's radii (but at least 2 Å for metals), then converged the lowest candidates, followed each saddle downhill to both its ends by relaxations in short steps, and gave the vibrations, by differences of its forces. Its basis is def2-SVP on H to F, and def2-TZVP on heavier atoms without the main groups' f functions, with diffuse functions on N, chalcogens and halogens. Every structure, vibration and energy here is from DFT or beyond. ", "energies": "Final energies are single points by PySCF, in the def2-TZVPD basis with density fitting, in SMD's continuum of water at 25 °C, with SMD18's radii for Br and I and at least 2 Å for each metal. Elements past Kr have def2's scalar-relativistic core potentials, and there is no other relativity, no spin–orbit coupling and no counterpoise correction. The second continuum is C-PCM, with 1.2 times the van der Waals radii (1.32 Å for H, and at least 2.4 Å for metals) and no surface tensions. The values in a vacuum are on the same structures. There most ions with two or more negative charges don't bind their last electrons, which only the basis holds in. CCSD(T) is a composite estimate of its basis limit in a vacuum, with ωB97M-V's solvation energy added: Hartree–Fock in quadruple zeta, MP2's correlation extrapolated from triple and quadruple zeta (both by PySCF), and Psi4's DLPNO-CCSD(T) less its local MP2 in triple zeta, with its normal cut-offs, but for a tight one on pairs and looser ones on triples. The bases are jun-cc-pV(n+d)Z for H, B to F and Al to Cl, cc-pwCVnZ for the d block, and aug-cc-pwCVnZ less its highest diffuse shell for the heavier p block, with core potentials from Cu on. The d block's outer cores and the heavier p block's d shells are correlated, and other cores are frozen. On 14 small reactions of ours, the local approximation was 0.014 eV (0.6% of their mean size) from canonical CCSD(T) on average, and at most 0.04 eV (3%), and bound every complex a little too weakly.", "charges_and_bond_orders": "Charges, Wiberg's bond orders (both in intrinsic atomic orbitals) and frontier levels are ωB97M-V's in SMD. Atoms are numbered by their lines in that point's own structure, and angles are in degrees.", "free_energies": "A free energy adds to each method's energy the zero-point and thermal terms of a rigid rotor and harmonic oscillator, with Grimme's free-rotor entropy for soft modes, at 1 mol/L. Each state is the lowest arrangement that was found for it, with no symmetry number or entropy of conformers, so values are for one bond. Changes of conformer and of hydrogen bonds, the moves of protons away from an intermediate's centre or within the reactants' and products' complexes, and a metal's uptake of water are all taken to be fast.", "barriers_and_rates": "The barrier is the largest rise in free energy along the path, from the separate reactants, their complex, or any intermediate that is reached before that rise's top. B3LYP-D4, with estimated thermal terms, judges which minima off the path are so reached. But where such a minimum seemed deep enough to raise the barrier, and its way in lay within about 30 kJ/mol of that top, ωB97M-V at 25 °C settles it for all methods. Every method's barrier is along the path that is lowest by ωB97M-V, which needn't be its own lowest. Rates are Eyring's, with no tunnelling or recrossing. The continuum is that of pure water at 25 °C at every temperature, which is a rough stand-in for a hot or concentrated bath, and its own entropy is counted in the energy. Bringing molecules together costs a gas's entropy here, so a barrier from the separate reactants probably grows too fast with temperature, by roughly 15 kJ/mol in 100 K, and these rates give no reliable activation energy."}, "known_errors": "These calculations missed their check against measurements, in every method. On 31 measured rates of molecules in water, ωB97M-V's barriers are 13 kJ/mol (17%) off on average, which is over a hundredfold in rate. It orders 49 of 53 clearly different pairs of molecules' rates rightly, but its differences are about as far off as the measured ones are large. Against 19 etch rates of Si, Ge and their compounds, each taken as one site's barrier, it's 27 kJ/mol (30%) off, and orders only 16 of 21 clear pairs rightly, so it doesn't predict selectivities. Its 22 activation energies are 30 kJ/mol (51%) too low on average. No molecule tested an oxidation, fluoride's attack on Si, or any bond of Si or Ge but Si–O, and nothing tested HfO₂, ZrO₂, a low-k film or any III–V compound but AlN. For metals, ωB97M-V's barriers are 15 kJ/mol (29%) too low on average for eight exchanges on dissolved Al and Ga. Against nine etch rates of metals' oxides they are 44 (54%) too low, and order only 8 of 14 clear pairs rightly. In our own tests, three new searches in place of the one, with an earlier and less thorough way of following them up, moved 102 barriers by 4 kJ/mol (6%) on average, 13 of them by over 10, and by at most 26. Converging and vibrating the structures again in a triple-zeta basis on every atom moved 21 smaller cases' barriers by 1.2 kJ/mol (1.4%) on average, and by at most 4. The forces leave out the grid's response. Adding it, on a finer grid, moved 34 structures' free energies by 0.3 kJ/mol on average (0.4% of a typical barrier), and by at most 3.", "separate_reactants": {"about": "The zero of every level is the cluster alone at 1 mol/L, and the etchant together with its waters at 13.8 mol/L, which is pure water's 55.3 shared among such clusters, each in the continuum. Its metal has taken up no more water there, so the other levels include any that it then binds.", "cluster": {"centre": "Cd2", "centre's_charge": 1.39, "centre's_neighbours": [{"atoms": "Cd2–Te5", "group": "TeH, which leaves", "length_ang": 2.72, "bond_order": 0.5, "charge": -0.61}, {"atoms": "Cd2–O1", "group": "OH₂", "length_ang": 2.424, "bond_order": 0.06, "charge": -0.82, "hydrogen_bonds_accepted": 0, "angle_from_the_leaving_atom": 108}, {"atoms": "Cd2–O3", "group": "OH₂", "length_ang": 2.43, "bond_order": 0.06, "charge": -0.82, "hydrogen_bonds_accepted": 0, "angle_from_the_leaving_atom": 108}, {"atoms": "Cd2–O4", "group": "OH", "length_ang": 2.118, "bond_order": 0.23, "charge": -1.2, "hydrogen_bonds_accepted": 0, "angle_from_the_leaving_atom": 150}], "highest_filled_eV": -8.084, "lowest_empty_eV": 0.487, "imaginary_modes_counted_as_real_per_cm": ["129i", "20i"]}, "etchant_with_its_waters": {"molecules": "4 H₂O", "highest_filled_eV": -11.552}}, "mechanism": "hydrolysis, in which the metal's uptake of water isn't counted as a step of its own", "lowest_path_found": [{"point": "the reactants' complex", "molecules": "CdTeH₆O₃ + 4 H₂O", "free_energy_at_25_C_kJ_per_mol": {"ωB97M-V": -4.1, "PBE0-D3(BJ)": -11.7, "r²SCAN-D4": -15.4, "LC-ωPBE-D3(BJ)": -1.3, "ωB97M-V in C-PCM": -20.4}, "energy_without_thermal_terms_by_ωB97M-V_kJ_per_mol": -77.2, "centre": "Cd2", "centre's_charge": 1.39, "centre's_neighbours": [{"atoms": "Cd2–Te5", "group": "TeH, which leaves", "length_ang": 2.725, "bond_order": 0.51, "charge": -0.61}, {"atoms": "Cd2–O1", "group": "OH", "length_ang": 2.181, "bond_order": 0.18, "charge": -1.02, "hydrogen_bonds_accepted": 2, "angle_from_the_leaving_atom": 137}, {"atoms": "Cd2–O3", "group": "OH₂", "length_ang": 2.372, "bond_order": 0.08, "charge": -0.85, "hydrogen_bonds_accepted": 0, "angle_from_the_leaving_atom": 116}, {"atoms": "Cd2–O4", "group": "OH₂", "length_ang": 2.377, "bond_order": 0.08, "charge": -0.85, "hydrogen_bonds_accepted": 0, "angle_from_the_leaving_atom": 115}]}, {"point": "saddle 1", "what": "Between the two ends of its descents, Cd2–Te5 breaks.", "unstable_mode_per_cm": "35i", "that_mode_mostly_changes": ["Cd2–Te5"], "free_energy_at_25_C_kJ_per_mol": {"ωB97M-V": 54.2, "PBE0-D3(BJ)": 55.8, "r²SCAN-D4": 46.8, "LC-ωPBE-D3(BJ)": 55.4, "ωB97M-V in C-PCM": 48.4}, "energy_without_thermal_terms_by_ωB97M-V_kJ_per_mol": -8.9, "centre": "Cd2", "centre's_charge": 1.56, "centre's_neighbours": [{"atoms": "Cd2–Te5", "group": "TeH, which leaves", "length_ang": 3.798, "bond_order": 0.04, "charge": -0.78}, {"atoms": "Cd2–O1", "group": "OH₂", "length_ang": 2.35, "bond_order": 0.11, "charge": -0.8, "hydrogen_bonds_accepted": 0, "angle_from_the_leaving_atom": 67}, {"atoms": "Cd2–O3", "group": "OH", "length_ang": 2.188, "bond_order": 0.22, "charge": -1.01, "hydrogen_bonds_accepted": 2, "angle_from_the_leaving_atom": 110}, {"atoms": "Cd2–O4", "group": "OH₂", "length_ang": 2.346, "bond_order": 0.11, "charge": -0.83, "hydrogen_bonds_accepted": 0, "angle_from_the_leaving_atom": 72}, {"atoms": "Cd2–O7", "group": "OH₂", "length_ang": 2.325, "bond_order": 0.11, "charge": -0.84, "hydrogen_bonds_accepted": 0, "angle_from_the_leaving_atom": 155}, {"atoms": "Cd2–O9", "group": "OH₂", "length_ang": 2.356, "bond_order": 0.1, "charge": -0.81, "hydrogen_bonds_accepted": 0, "angle_from_the_leaving_atom": 65}]}, {"point": "the products' complex", "molecules": "CdH₁₁O₆⁺ + TeH⁻ + H₂O", "free_energy_at_25_C_kJ_per_mol": {"ωB97M-V": 44.4, "PBE0-D3(BJ)": 52.5, "r²SCAN-D4": 40.1, "LC-ωPBE-D3(BJ)": 47.0, "ωB97M-V in C-PCM": 42.5}, "energy_without_thermal_terms_by_ωB97M-V_kJ_per_mol": -6.5, "centre": "Cd2", "centre's_charge": 1.57, "centre's_neighbours": [{"atoms": "Cd2–Te5", "group": "TeH, which leaves", "length_ang": 4.658, "bond_order": 0, "charge": -0.76}, {"atoms": "Cd2–O1", "group": "OH₂", "length_ang": 2.387, "bond_order": 0.09, "charge": -0.81, "hydrogen_bonds_accepted": 0}, {"atoms": "Cd2–O3", "group": "OH₂", "length_ang": 2.402, "bond_order": 0.09, "charge": -0.8, "hydrogen_bonds_accepted": 0}, {"atoms": "Cd2–O4", "group": "OH₂", "length_ang": 2.35, "bond_order": 0.1, "charge": -0.81, "hydrogen_bonds_accepted": 0}, {"atoms": "Cd2–O6", "group": "OH₂", "length_ang": 2.411, "bond_order": 0.08, "charge": -0.8, "hydrogen_bonds_accepted": 0}, {"atoms": "Cd2–O8", "group": "OH₂", "length_ang": 2.393, "bond_order": 0.09, "charge": -0.83, "hydrogen_bonds_accepted": 0}, {"atoms": "Cd2–O9", "group": "OH", "length_ang": 2.179, "bond_order": 0.22, "charge": -1.09, "hydrogen_bonds_accepted": 1}]}], "barrier": {"at_25_C_kJ_per_mol": {"ωB97M-V": 58.3, "PBE0-D3(BJ)": 67.6, "r²SCAN-D4": 62.2, "LC-ωPBE-D3(BJ)": 56.7, "ωB97M-V in C-PCM": 68.8}, "range_over_the_methods_kJ_per_mol": 12.1, "that_range_as_percent_of_ωB97M-V's_barrier": 21, "by_ωB97M-V_it_runs": "from the reactants' complex to saddle 1", "its_parts_by_ωB97M-V_kJ_per_mol": {"energy_in_a_vacuum": 124.2, "the_continuum": -55.8, "zero_point_energy": -7.4, "thermal_enthalpy": 1.9, "minus_T_times_entropy": -4.7}, "the_same_rise_by_the_structures'_B3LYP-D4_kJ_per_mol": 73.4}, "rates": [{"celsius": 25, "barrier_by_ωB97M-V_kJ_per_mol": 58.3, "log10_of_the_rate_per_second_in_pure_water": {"ωB97M-V": 2.6, "PBE0-D3(BJ)": 1.0, "r²SCAN-D4": 1.9, "LC-ωPBE-D3(BJ)": 2.9, "ωB97M-V in C-PCM": 0.7}}, {"celsius": 80, "barrier_by_ωB97M-V_kJ_per_mol": 64.8, "log10_of_the_rate_per_second_in_pure_water": {"ωB97M-V": 3.3, "PBE0-D3(BJ)": 3.0, "r²SCAN-D4": 3.7, "LC-ωPBE-D3(BJ)": 3.1, "ωB97M-V in C-PCM": 2.8}}, {"celsius": 160, "barrier_by_ωB97M-V_kJ_per_mol": 80.4, "log10_of_the_rate_per_second_in_pure_water": {"ωB97M-V": 3.3, "PBE0-D3(BJ)": 3.1, "r²SCAN-D4": 4.2, "LC-ωPBE-D3(BJ)": 3.1, "ωB97M-V in C-PCM": 4.0}}], "net_reaction": {"about": "That bond's reaction with the neutral reagent, between separate molecules in the continuum with no explicit water, each at 1 mol/L but for water, which is pure. Against eight measured equilibria, ωB97M-V's net reactions are 28 kJ/mol (109%) too favourable for the four in which HF replaces a borate's OH, and 6 (47%) off on average for the rest.", "smiles": "O + [OH][Cd](<-[OH2])(<-[OH2])[TeH] >> [OH][Cd]([OH])(<-[OH2])<-[OH2] + [TeH2]", "free_energy_at_25_C_kJ_per_mol": {"ωB97M-V": 99.8, "PBE0-D3(BJ)": 109.5, "r²SCAN-D4": 99.2, "LC-ωPBE-D3(BJ)": 100.2, "CCSD(T)": 100.5, "ωB97M-V in C-PCM": 108.7}, "energy_without_thermal_terms_by_ωB97M-V_kJ_per_mol": 127.2}, "starts_in_the_search": 10553, "doubts": ["Some of these results are doubtful; see the notes after them."], "series": ["Cd(OH)(H₂O)₂ bound to a chalcogen, in which what changes is the group that leaves", "Cd(OH)(H₂O)₂–TeH with each etchant"], "structures_ang": {"the separate cluster": ["O 1.223 1.472 0.033", "Cd -0.335 -0.286 0.630", "O -0.060 -0.967 -1.686", "O 1.153 -1.605 1.361", "Te -2.796 0.845 0.886", "H 2.083 1.330 0.463", "H -0.925 -1.140 -2.092", "H 0.412 -1.815 -1.740", "H 0.912 2.325 0.378", "H 0.838 -2.005 2.184", "H -2.505 1.846 -0.415"], "the reactants' complex": ["O -0.411 -0.986 -1.740", "Cd -0.486 1.187 -1.566", "O 1.551 1.325 -0.360", "O -1.680 1.137 0.489", "Te -1.051 3.299 -3.193", "O 0.557 -1.592 1.862", "O -1.809 -1.603 0.373", "O 0.495 1.101 2.176", "O 1.893 -1.388 -0.585", "H -0.624 -1.283 -2.636", "H 1.291 1.397 0.588", "H 1.898 0.404 -0.441", "H -1.927 0.184 0.561", "H -0.997 1.259 1.190", "H -0.471 4.379 -2.062", "H 1.152 -1.624 1.080", "H -0.335 -1.707 1.464", "H -2.528 -2.240 0.246", "H -1.349 -1.491 -0.520", "H 0.556 0.108 2.210", "H 0.702 1.429 3.064", "H 1.048 -1.352 -1.139", "H 2.526 -1.943 -1.064"], "saddle 1": ["O 1.581 -1.483 1.838", "Cd 0.451 -0.083 0.327", "O -0.737 1.112 -1.069", "O -0.804 -2.033 -0.026", "Te -1.550 -0.768 3.481", "O 1.212 1.560 -2.777", "O 2.319 -0.172 -1.055", "O -2.575 -0.700 -1.563", "O 0.705 1.529 2.026", "H 0.888 -1.536 2.533", "H -1.930 0.068 -1.449", "H -1.067 1.904 -0.620", "H -1.550 -1.710 -0.601", "H -1.204 -2.214 0.844", "H -2.449 -0.353 2.136", "H 2.086 0.463 -1.787", "H 0.391 1.458 -2.199", "H 3.116 0.184 -0.631", "H 0.289 2.373 1.783", "H -2.569 -0.910 -2.508", "H 2.327 -1.025 2.260", "H 0.969 1.203 -3.644", "H 0.102 1.130 2.700"], "the products' complex": ["O -0.129 1.383 1.967", "Cd 0.274 0.011 0.056", "O -1.868 0.642 -0.828", "O -0.999 -1.509 1.318", "Te -3.544 0.593 2.659", "O 2.143 -1.002 1.194", "O 2.205 -0.331 -2.962", "O 0.378 -1.736 -1.575", "O 1.441 1.383 -1.172", "H -1.085 1.271 2.199", "H 2.163 1.744 -0.637", "H -2.466 0.709 -0.059", "H -1.382 -2.198 0.751", "H -1.776 -1.014 1.681", "H -4.200 1.174 1.235", "H 2.034 -0.963 2.158", "H 1.931 -0.012 -3.835", "H 1.970 0.415 -2.307", "H 2.959 -0.506 1.017", "H 1.062 -1.373 -2.201", "H -0.034 2.323 1.747", "H -1.846 1.536 -1.205", "H 0.769 -2.541 -1.200"]}, "notes_on_the_results": {"doubts": ["For the separate cluster: a further imaginary mode of 129i cm⁻¹ remained, though it was pushed along that mode and relaxed again."]}, "run_times": ["search by a learned potential (OrbMol-v2) plus a model of solvation, 7 runs (11 to 23 atoms): 84 to 1,342 s each on 16 vCPUs (AMD EPYC, Intel Xeon).", "convergence of saddles, with the descents to their ends, by B3LYP-D4 in C-PCM water, in PySCF, 2 runs (23 atoms): 453 to 663 s each on 8 vCPUs (AMD EPYC).", "relaxation of the lowest candidates by B3LYP-D4 in C-PCM water, in PySCF, 3 runs (23 atoms): 382 to 614 s each on 8 vCPUs (AMD EPYC).", "vibrations by B3LYP-D4 in C-PCM water, in PySCF, 4 runs (23 atoms): 573 to 849 s each on 16 vCPUs (AMD EPYC, Intel Xeon).", "def2-TZVPD single points in PySCF, in four functionals in SMD water, and in ωB97M-V also in C-PCM and a vacuum, 10 runs (3 to 23 atoms): 14 to 950 s each on 4 vCPUs (AMD EPYC, Intel Xeon).", "relaxation of the lowest candidates by B3LYP-D4 in C-PCM water, in PySCF, 6 runs (3 to 12 atoms): 14 to 243 s each on 4 vCPUs (AMD EPYC).", "vibrations by B3LYP-D4 in C-PCM water, in PySCF, 5 runs (3 to 12 atoms): 7 to 253 s each on 4 vCPUs (AMD EPYC, Intel Xeon).", "search by a learned potential (OrbMol-v2) plus a model of solvation, 2 runs (3 atoms): 10 to 13 s each on 4 vCPUs (AMD EPYC)."]}